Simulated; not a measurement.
{"material": "amorphous SiO₂/largely crystalline HfO₂ with an oxide layer of 75% Ac and 25% Eu", "family": "dipole layers between amorphous silica and largely crystalline hafnia", "design": {"dopant": "Eu", "codopant": "Ac", "share": 75}, "added_cations_1e14_per_cm2": {"Ac": 5.44, "Eu": 1.81}, "method": "Learned potentials made this structure. NEP89 quenched the two films, and PET-MAD relaxed them, and then, with every mass set to 25 u, melted the middle of the stack at 5000 K, held it at 3200 K for 4.5 ps, cooled it to 1400 K in 9 ps and then to 100 K, and relaxed it. r²SCAN in VASP at 420 eV (PAW, Γ point, dipole correction) then relaxed it for up to 12 steps, towards 0.12 eV/Å. Atoms tagged 0 stayed where the potentials put them, and those tagged 2 moved as one body. A threshold shift is the vacuum step of a blank, which is the same stack with a layer of HfO₂, less this stack's. The learned potential is poor for open 4f shells, so it melted Y in place of Eu, and only the DFT relaxation tells the two apart. There Eu is trivalent, with its 4f electrons held in the core, so their levels are left out of the gap. Our DFT code has no PAW file of Eu, Gd or Yb with 4f in the core, so VASP calculated these cells. The undoped ones are our DFT code's.", "check_against_measurements": "This method missed its check: for six elements, differences between mean shifts were 0.32 V off, where 0.25 was allowed and predicting no change gives 0.44. That supports a large change's direction, and not its size. The other quantities are unchecked. No measured shift was compared for Ac. No measured shift was compared for Eu.", "limits": "There is no silicon channel, gate metal or fixed charge, and the layer was put at the interface by hand. The potentials have no explicit long-range electrostatics. PET-MAD's energies favour large dipoles more than r²SCAN's do, so it probably exaggerates differences between layers. The slab's free faces can set its gap. The melt's height is fixed by an assumed volume for each oxide, which the added thickness mostly repeats.", "note": "This is one small glass. Its step scatters from glass to glass by 0.6 to 1.2 V, depending on the layer, so only the mean of many is a prediction. A state's shares are of its weight inside VASP's PAW spheres, and another division would give other shares.", "zero_of_the_shifts": "The blank only adds HfO₂ to HfO₂, which should shift nothing, yet its vacuum step lies 0.26 ± 0.05 V from that of the stack with no layer, for an unknown cause. So the zero of these shifts is unsure by about that much, and those from the blank were mostly more negative than the measured ones.", "threshold_shift_of_all_cells_V": {"mean": -0.591, "standard_error": 0.068, "cells": 127, "mean_from_the_stack_with_no_layer": -0.326}, "r2SCAN": {"vacuum_step_hafnia_less_silica_eV": -1.438, "slab_gap_eV": 3.851, "highest_filled_state_shares": {"O": 0.92, "Si": 0.0, "Hf": 0.0, "Ac": 0.03, "Eu": 0.05}, "lowest_empty_state_shares": {"O": 0.15, "Si": 0.0, "Hf": 0.85, "Ac": 0.0, "Eu": 0.0}, "threshold_shift_V": -0.489, "largest_force_left_eV_per_angstrom": 0.27, "dopants": {"Ac": {"effective_coordination_number": 5.3, "oxygen_bond_angstrom": 2.508, "share_of_its_oxygens_on_Si": 0.45, "share_of_its_oxygens_on_Hf": 0.41}, "Eu": {"effective_coordination_number": 5.55, "oxygen_bond_angstrom": 2.315, "share_of_its_oxygens_on_Si": 0.1, "share_of_its_oxygens_on_Hf": 0.8}}, "Si_O_Si_bridges": 44, "oxygens_on_one_Si": 8, "O_O_bonds": 0}, "structure_from_the_learned_potentials": {"cell_angstrom": [10.5, 10.5, 30.0], "elements": "O O O O Si O O Si Si Si O O Si O O O O Si Si O O O O O Si Si O Si O O O O O Si Si Si O Si Si Si Si O O O O O O Si O O O O O O O O O O Si Si Si O O Si O O Si O O O Si O O O O O Hf O O Hf O O O O Hf O O O O O O O Hf O Hf O Hf O O Hf O O Hf Hf Hf Hf O Hf Hf O O Hf O O Hf O O O O O O Hf Hf O Hf O O O O O Hf Hf Hf O O Hf O Hf O O Hf O O O O Ac O Ac O O O O Eu O O Eu Ac O Ac Ac O Ac O O", "tags": "10110100000110001001000101100101011111111000110110010101111011101001000121111222212212211111221112221112111221121212212121112112121222221221122211111111111111111111", "positions_angstrom": [[2.302, 5.862, 10.69], [8.428, 9.501, 7.534], [1.197, 2.621, 9.752], [9.064, 8.135, 14.81], [6.46, 1.243, 6.057], [8.691, 9.353, 12.147], [7.334, 5.438, 5.774], [0.918, 10.482, 6.572], [5.293, 10.36, 8.302], [8.407, 6.592, 6.233], [3.147, 2.494, 6.141], [8.585, 4.221, 12.172], [7.541, 9.544, 11.097], [2.041, 4.934, 6.111], [6.105, 4.55, 8.024], [6.341, 0.931, 7.65], [4.96, 10.334, 9.865], [0.314, 2.493, 8.384], [7.405, 8.448, 8.229], [1.797, 10.141, 10.326], [0.814, 1.424, 7.294], [8.409, 8.034, 5.402], [5.873, 8.886, 7.841], [4.774, 5.322, 10.189], [0.693, 5.272, 6.978], [4.834, 10.322, 11.447], [4.672, 1.3, 12.05], [3.574, 0.929, 6.186], [9.287, 2.164, 8.778], [5.081, 2.754, 9.878], [3.861, 0.274, 7.661], [3.499, 9.668, 12.123], [2.281, 0.068, 5.674], [0.714, 9.386, 9.384], [9.801, 6.665, 14.594], [9.973, 5.003, 11.976], [3.882, 3.828, 12.031], [0.993, 6.34, 9.82], [9.099, 1.078, 10.004], [7.645, 3.341, 13.145], [1.986, 10.368, 11.931], [7.872, 6.982, 7.725], [10.147, 10.115, 5.623], [5.003, 0.852, 5.388], [6.116, 9.494, 11.977], [0.666, 7.907, 10.001], [0.218, 3.897, 7.643], [5.02, 2.757, 11.495], [1.897, 1.511, 12.078], [9.927, 5.966, 6.208], [1.153, 6.205, 8.206], [4.003, 6.243, 12.772], [7.592, 0.254, 5.397], [1.114, 9.753, 13.105], [3.555, 4.084, 8.151], [7.621, 0.589, 10.449], [9.883, 6.227, 13.003], [6.463, 3.013, 12.097], [0.816, 2.464, 11.337], [6.264, 4.364, 6.392], [3.695, 5.423, 11.427], [9.856, 10.21, 9.624], [10.225, 5.536, 10.455], [4.898, 4.13, 9.065], [9.863, 1.683, 11.335], [6.743, 2.852, 5.943], [3.355, 4.049, 6.526], [0.656, 3.853, 12.155], [0.94, 9.397, 7.776], [4.732, 4.597, 5.837], [8.635, 9.6, 5.925], [7.49, 8.509, 9.853], [4.68, 9.564, 22.797], [3.432, 4.38, 20.907], [8.452, 2.185, 13.958], [8.578, 4.366, 20.939], [10.011, 4.302, 19.299], [7.449, 0.817, 24.557], [2.151, 9.562, 22.591], [0.909, 2.564, 24.179], [7.449, 7.82, 24.568], [8.558, 7.8, 20.894], [7.449, 4.313, 24.563], [5.006, 4.318, 24.605], [1.773, 2.6, 17.259], [5.005, 7.812, 24.608], [4.684, 2.566, 22.792], [0.615, 9.996, 19.262], [8.617, 9.432, 18.843], [0.689, 6.006, 18.969], [8.587, 2.742, 18.906], [3.384, 7.772, 20.937], [6.154, 2.564, 24.186], [9.927, 9.563, 22.8], [4.742, 4.441, 18.754], [2.635, 4.182, 16.312], [7.354, 2.461, 20.511], [5.007, 0.816, 24.608], [7.4, 6.073, 22.608], [6.152, 9.564, 24.189], [0.051, 3.954, 17.318], [7.983, 1.002, 17.078], [9.489, 0.83, 18.456], [0.904, 6.064, 24.182], [2.217, 2.705, 20.503], [2.117, 9.513, 20.498], [5.372, 6.527, 15.437], [3.566, 7.814, 23.077], [6.148, 6.065, 24.189], [8.675, 6.083, 18.916], [0.888, 4.309, 20.776], [8.813, 7.816, 23.09], [6.046, 9.046, 18.539], [7.399, 9.566, 22.604], [7.278, 6.073, 20.411], [4.683, 6.066, 22.789], [10.261, 4.318, 24.61], [0.9, 7.808, 20.687], [2.202, 7.817, 24.555], [8.607, 0.775, 20.87], [9.929, 6.068, 22.796], [2.054, 6.036, 20.502], [7.238, 9.551, 20.349], [2.975, 0.844, 20.921], [3.569, 4.315, 23.074], [3.296, 9.322, 18.855], [6.238, 0.906, 19.885], [2.156, 2.567, 22.591], [6.127, 4.104, 20.158], [2.202, 4.311, 24.548], [4.656, 7.771, 19.286], [3.571, 0.814, 23.074], [8.817, 4.316, 23.088], [10.262, 0.816, 24.608], [9.932, 2.568, 22.796], [0.907, 9.562, 24.181], [3.364, 6.094, 18.814], [8.819, 0.816, 23.086], [2.202, 0.812, 24.545], [5.662, 3.655, 17.166], [10.0, 7.844, 19.244], [2.153, 6.071, 22.595], [10.26, 7.812, 24.612], [7.404, 2.57, 22.602], [3.236, 2.962, 18.731], [4.542, 4.507, 14.781], [6.849, 4.09, 14.355], [5.451, 0.588, 17.377], [0.703, 2.293, 19.191], [5.806, 9.402, 15.654], [0.85, 6.591, 14.989], [2.875, 8.034, 16.326], [1.593, 6.232, 16.894], [6.055, 7.809, 20.744], [5.937, 6.222, 18.694], [1.765, 9.686, 17.214], [8.217, 3.469, 16.303], [0.222, 8.068, 17.411], [9.48, 10.342, 14.003], [4.099, 8.263, 14.395], [2.986, 1.055, 16.694], [7.22, 7.595, 16.51], [0.277, 0.998, 16.887], [8.831, 5.735, 15.54]]}, "structure_after_r2SCAN": {"cell_angstrom": [10.5, 10.5, 30.0], "elements": "O O O O Si O O Si Si Si O O Si O O O O Si Si O O O O O Si Si O Si O O O O O Si Si Si O Si Si Si Si O O O O O O Si O O O O O O O O O O Si Si Si O O Si O O Si O O O Si O O O O O Hf O O Hf O O O O Hf O O O O O O O Hf O Hf O Hf O O Hf O O Hf Hf Hf Hf O Hf Hf O O Hf O O Hf O O O O O O Hf Hf O Hf O O O O O Hf Hf Hf O O Hf O Hf O O Hf O O O O Ac O Ac O O O O Eu O O Eu Ac O Ac Ac O Ac O O", "tags": "10110100000110001001000101100101011111111000110110010101111011101001000121111222212212211111221112221112111221121212212121112112121222221221122211111111111111111111", "positions_angstrom": [[2.32, 5.97, 10.719], [8.428, 9.501, 7.534], [1.246, 2.602, 9.715], [9.51, 7.992, 14.664], [6.46, 1.243, 6.057], [8.661, 9.324, 12.191], [7.334, 5.438, 5.774], [0.918, 10.482, 6.572], [5.293, 10.36, 8.302], [8.407, 6.592, 6.233], [3.147, 2.494, 6.141], [8.587, 4.002, 11.818], [7.563, 9.551, 11.112], [2.041, 4.934, 6.111], [6.105, 4.55, 8.024], [6.341, 0.931, 7.65], [4.945, 10.354, 9.85], [0.314, 2.493, 8.384], [7.405, 8.448, 8.229], [1.771, 10.087, 10.351], [0.814, 1.424, 7.294], [8.409, 8.034, 5.402], [5.873, 8.886, 7.841], [4.771, 5.358, 10.128], [0.693, 5.272, 6.978], [4.826, 10.342, 11.424], [4.763, 1.321, 12.031], [3.574, 0.929, 6.186], [9.287, 2.164, 8.778], [5.174, 2.792, 9.919], [3.861, 0.274, 7.661], [3.524, 9.674, 12.12], [2.281, 0.068, 5.674], [0.687, 9.37, 9.386], [10.212, 6.542, 14.397], [9.965, 4.851, 11.816], [3.747, 3.852, 11.913], [1.005, 6.347, 9.812], [9.116, 1.066, 10.006], [7.754, 3.358, 13.045], [1.992, 10.33, 11.958], [7.872, 6.982, 7.725], [10.147, 10.115, 5.623], [5.003, 0.852, 5.388], [6.1, 9.49, 11.939], [0.587, 7.886, 9.98], [0.218, 3.897, 7.643], [4.965, 2.819, 11.525], [2.012, 1.485, 12.027], [9.927, 5.966, 6.208], [1.153, 6.205, 8.206], [4.284, 6.264, 12.664], [7.592, 0.254, 5.397], [1.102, 9.802, 13.138], [3.555, 4.084, 8.151], [7.632, 0.608, 10.474], [9.804, 6.0, 12.899], [6.233, 3.279, 12.402], [0.895, 2.393, 11.302], [6.264, 4.364, 6.392], [3.726, 5.473, 11.387], [9.823, 10.185, 9.585], [10.274, 5.438, 10.341], [4.898, 4.13, 9.065], [9.965, 1.59, 11.304], [6.743, 2.852, 5.943], [3.355, 4.049, 6.526], [0.678, 3.774, 12.118], [0.94, 9.397, 7.776], [4.732, 4.597, 5.837], [8.635, 9.6, 5.925], [7.482, 8.533, 9.847], [5.449, 9.447, 22.522], [4.2, 4.24, 20.645], [8.429, 2.09, 13.777], [9.349, 4.237, 20.705], [10.752, 4.194, 19.062], [8.218, 0.701, 24.282], [2.92, 9.445, 22.316], [1.678, 2.448, 23.904], [8.217, 7.703, 24.293], [9.316, 7.688, 20.664], [8.217, 4.196, 24.288], [5.774, 4.201, 24.33], [2.464, 2.47, 17.004], [5.774, 7.695, 24.333], [5.453, 2.45, 22.517], [1.332, 9.87, 19.005], [9.332, 9.327, 18.638], [1.381, 5.915, 18.742], [9.307, 2.629, 18.666], [4.141, 7.673, 20.699], [6.923, 2.448, 23.91], [10.696, 9.447, 22.525], [5.447, 4.32, 18.63], [3.22, 4.02, 16.011], [8.107, 2.352, 20.262], [5.776, 0.7, 24.333], [8.169, 5.956, 22.333], [6.921, 9.447, 23.914], [0.749, 3.848, 17.122], [8.756, 0.862, 16.809], [10.211, 0.727, 18.22], [1.672, 5.948, 23.906], [2.936, 2.576, 20.229], [2.855, 9.399, 20.196], [5.998, 6.542, 15.313], [4.334, 7.698, 22.802], [6.917, 5.949, 23.914], [9.38, 5.966, 18.708], [1.663, 4.2, 20.499], [9.582, 7.699, 22.815], [6.736, 8.966, 18.379], [8.167, 9.449, 22.329], [8.008, 5.942, 20.18], [5.452, 5.95, 22.514], [11.03, 4.202, 24.335], [1.672, 7.703, 20.416], [2.971, 7.701, 24.28], [9.36, 0.683, 20.637], [10.698, 5.951, 22.521], [2.785, 5.931, 20.218], [7.955, 9.44, 20.104], [3.714, 0.719, 20.644], [4.338, 4.199, 22.798], [3.978, 9.116, 18.553], [6.984, 0.8, 19.694], [2.924, 2.45, 22.316], [6.884, 3.997, 19.993], [2.971, 4.195, 24.273], [5.384, 7.644, 19.075], [4.339, 0.698, 22.799], [9.585, 4.2, 22.813], [11.031, 0.699, 24.333], [10.7, 2.452, 22.521], [1.676, 9.445, 23.906], [4.097, 5.974, 18.605], [9.588, 0.699, 22.81], [2.971, 0.696, 24.27], [6.341, 3.432, 17.097], [10.715, 7.736, 19.019], [2.921, 5.954, 22.32], [11.028, 7.696, 24.337], [8.173, 2.454, 22.327], [3.902, 2.886, 18.473], [5.059, 4.571, 14.531], [7.449, 4.335, 14.292], [6.131, 0.546, 17.181], [1.397, 2.149, 18.985], [6.648, 9.45, 15.461], [1.3, 6.4, 14.49], [3.396, 7.85, 15.902], [2.039, 6.063, 16.464], [6.812, 7.682, 20.524], [6.644, 6.078, 18.526], [2.414, 9.543, 16.848], [8.802, 3.393, 16.135], [0.79, 7.945, 17.15], [9.462, 10.319, 14.128], [4.91, 8.291, 14.16], [3.687, 0.956, 16.448], [7.89, 7.474, 16.451], [0.964, 0.933, 16.654], [9.517, 5.654, 15.599]]}, "run_times": ["melt and quench of 2 cells with the learned potential PET-MAD, 64 runs (164 atoms): 3,180 to 7,196 s each on 4 vCPUs (AMD EPYC).", "r²SCAN relaxation in VASP, 128 runs (164 atoms): 1,221 to 12,076 s each on 16 vCPUs (AMD EPYC, Intel Xeon).", "HSE06 single point in VASP, 4 runs (164 atoms): 1,514 to 2,201 s each on 16 vCPUs (AMD EPYC)."]}